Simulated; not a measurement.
{"formula": "Li4Al3Ge3O12Br", "space_group": "P-43n", "property": "electric field gradients and quadrupole couplings", "method": {"name": "r²SCAN", "program": "dft", "known_error": "In our tests on 74 crystals, 83 quadrupole couplings of various elements lay typically 10% from the measured ones, and within 25% four times in five, though small ones can be far off."}, "notes": ["The gradients are for atoms at rest. Vzz is the tensor's principal value of largest size. A coupling is the size of eQVzz/h, for the isotope's tabulated quadrupole moment Q (Stone, IAEA, INDC(NDS)-0833, 2021).", "The remaining notes are on the crystal's structure and ground state.", "The gap in r²SCAN is typically 20 to 30% too narrow, by our tests."], "values": {"sites": {"Li": {"Vzz_1e21_V_per_m2": 0.059, "asymmetry": 0.0, "isotope": "7Li", "quadrupole_coupling_size_MHz": 0.057, "highest_NQR_line_MHz": 0.028}, "Al": {"Vzz_1e21_V_per_m2": 0.072, "asymmetry": 0.0, "Vzz_axis": "along ⟨100⟩", "isotope": "27Al", "quadrupole_coupling_size_MHz": 0.255, "highest_NQR_line_MHz": 0.077}, "Ge": {"Vzz_1e21_V_per_m2": 0.67, "asymmetry": 0.0, "isotope": "73Ge", "quadrupole_coupling_size_MHz": 3.18, "highest_NQR_line_MHz": 0.53}, "O": {"Vzz_1e21_V_per_m2": 8.78, "asymmetry": 0.5, "isotope": "17O", "quadrupole_coupling_size_MHz": 5.43, "highest_NQR_line_MHz": 1.56}, "Br": {"Vzz_1e21_V_per_m2": 0.0}}}, "structure": {"cell": {"a": 8.645}, "sites": [["Li", "8e", 0.1791, 0.1791, 0.1791], ["Al", "6c", 0.25, 0.5, 0], ["Ge", "6d", 0.25, 0, 0.5], ["O", "24i", 0.0971, 0.3621, 0.6384], ["Br", "2a", 0, 0, 0]], "relaxed_in": "r²SCAN", "starting_structure": "a calculated one from the Materials Project"}, "ground_state": {"method": "r²SCAN", "program": "dft", "energy_above_hull_meV_per_atom": 2, "magnetic_order": "none"}, "notes_on_the_results": {"notes": ["Among the atoms of Al, Vzz lies along 3 different directions.", "By Löwdin's projections, Al's p orbital along the axis of Vzz holds 0.39 electrons, and the two across it 0.40 each on average. These counts move charge from anions to cations, so they compare only between sites with like neighbours, and to about 0.03 electron. In our tests an imbalance of under 0.2 electron followed the gradient poorly."]}, "run_times": {"this_property": ["r²SCAN single point with electric field gradients (46 atoms, 54 k-points): 30 s on 4 vCPUs (AMD EPYC).", "r²SCAN single point (46 atoms, 54 k-points): 54 s on 4 vCPUs (AMD EPYC).", "Together these used 5.6 vCPU-minutes."]}}